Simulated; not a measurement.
{"subject": "Diffusion of one In adatom on bare RuAl(110)", "series": ["Adatoms on bare RuAl(110), in which the adatom changes", "In adatoms on bare faces of compounds and semiconductors, in which the substrate changes"], "substrate": "The cell has Al₃₂Ru₃₂ and one adatom, in 11.91 × 10.31 Å at 125°, and is 21.8 Å high. The slab was cut from the bulk crystal, with 4 atomic layers. The lowest 2 are held at the bulk's places. Its lattice constants are r²SCAN+rVV10's. In r²SCAN+rVV10 this slab is slightly lower with weak magnetic moments, which may be an artefact of the functional. The clean slab was relaxed in each semilocal method, also from one random shake, which found nothing lower by over 0.02 eV.", "method": {"rev-vdW-DF2": "Plane-wave PAW in the DFT code, with a cutoff of 420 eV (the middle of a smooth one), 3 × 3 k-points centred on Γ, Gaussian smearing of 0.15 eV extrapolated to zero, and a dipole correction. Sites and saddles were run without spin, unless a test of each found a lower magnetic state. Each site and saddle is converged to 0.03 eV/Å on DFT's own forces, and each saddle's DFT curvature along its path is negative or nearly zero, unless a doubt says otherwise. Forces had an SCF tolerance of 1e-6 eV an atom, which is looser than the default. Each energy had the default, and the program's search for lower electronic states. In a magnetic slab that search keeps the order of the slab's moments.", "r²SCAN+rVV10": "Converged in the same way in the same cell, with a cutoff of 450 eV. Its points began at rev-vdW-DF2's, and it had no search of its own for other sites or paths.", "RPBE": "Converged in the same way in the same cell, with a cutoff of 420 eV. Its points began at rev-vdW-DF2's, and it had no search of its own for other sites or paths.", "search": "The learned potential PET-MAD-S v1.6.0 and then PET-OMat-S v1.0.0, corrected to this case's 17 rev-vdW-DF2 points, proposed the structures. From 9 unlike places it found 1 site and traced 2 paths between sites. Exchange with the surface's atoms isn't covered. Every energy here is DFT's, but which sites a saddle joins, and the stability of each point in other directions, rest on that corrected potential.", "left_out": "The energies have no zero-point or thermal part, and no spin–orbit coupling. The cell is neutral, and the surface has no defects but those named."}, "known_errors": ["Against 87 measured barriers on flat faces, mostly of metals, r²SCAN+rVV10's median error is 26% (0.08 eV), more often too high than too low, which misses our mark of 20%. Between cases that share an adatom or a substrate and differ by over 0.1 eV, it has the right order in 169 of 186 pairs, with a mean error of 47% of the mean difference. The measurements have errors too, and those of different laboratories sometimes differ severalfold. Only 9 of them aren't on metals (Ge(001), Si(001), TiO2(110), graphene), and there the median error is 31% (0.09 eV), or 26% in PBEsol.", "Against 26 measured adsorption energies of metal atoms, nearly all on metals, r²SCAN+rVV10's median error is 26% (0.53 eV; always guessing the measured median gives 15%), and it binds too strongly in 21. That misses our mark of 10%.", "A harder search from other starts, begun on another potential, was made for 19 random cases of this sort (4 slower ones, on the less symmetric faces above all, had not ended, and may do worse). It changed 1 of 18 barriers by over 0.03 eV (+0.12 eV), and 3 more had a value in only one of the searches. Rearranged structures are only met by chance, and it met one over 0.1 eV below the usual search's lowest in 4 of those cases. In one its lowest site was 0.1 eV (3%) lower.", "Thicker or wider slabs of this sort weren't tried with an adatom."], "meanings": "An adsorption energy is from the clean slab and the free atom, and is negative where the atom binds. A barrier for hopping is the highest saddle on the lowest route that was found from the adatom's lowest site to a copy of it, less that site's energy. A structure counts as rearranged, and not as a site, if an atom of the slab has left its place, or if the adatom lies over 2 Å below where it would touch the slab from above (by covalent radii).", "doubts": ["Some of these results are doubtful; see the notes after them."], "energies_eV": {"barrier for hopping, in the easiest direction": {"rev-vdW-DF2": 0.317, "r²SCAN+rVV10": 0.379, "RPBE": 0.229}, "barrier for hopping, in any other direction": {"rev-vdW-DF2": 0.618, "r²SCAN+rVV10": 0.67, "RPBE": 0.544}, "adsorption energy": {"rev-vdW-DF2": -3.285, "r²SCAN+rVV10": -3.522, "RPBE": -2.702}}, "agreement_between_methods": ["The barrier for hopping spans 0.150 eV among these 3 methods, or 49% of their mean size.", "The adsorption energy spans 0.820 eV among these 3 methods, or 26% of their mean size.", "They agree on the sign of each energy that more than one of them gives."], "rates_per_second": {"about": "At 25, 100, 250 and 400 °C, for crossing one copy of that saddle from the site that its barrier counts from, by transition-state theory with no tunnelling or recrossing. Every method takes rev-vdW-DF2's prefactors, which treat the adatom alone, on a held slab, as a quantum harmonic oscillator. The prefactors haven't been checked against measurements, and an error of 0.1 eV in a barrier changes a rate 49-fold at 25 °C and 5.6-fold at 400 °C.", "hopping, in the easiest direction": {"prefactor": "3.8e12, 3.8e12, 3.7e12, 3.7e12 (from vibrations of 1.5, 2.0 and 3.6 THz at the site, and 0.8 and 3.8 THz across the saddle)", "rev-vdW-DF2": "1.6e7, 2.0e8, 3.3e9, 1.6e10", "r²SCAN+rVV10": "1.5e6, 2.9e7, 8.4e8, 5.4e9", "RPBE": "5.1e8, 3.0e9, 2.3e10, 7.2e10", "fastest_over_slowest": "3.4e2, 1.1e2, 28, 13"}, "hopping, in any other direction": {"prefactor": "2.5e12, 2.5e12, 2.5e12, 2.5e12 (from vibrations of 1.5, 2.0 and 3.6 THz at the site, and 1.7 and 2.7 THz across the saddle)", "rev-vdW-DF2": "9.0e1, 1.1e4, 2.8e6, 5.9e7", "r²SCAN+rVV10": "1.2e1, 2.2e3, 8.8e5, 2.4e7", "RPBE": "1.6e3, 1.1e5, 1.4e7, 2.1e8", "fastest_over_slowest": "1.3e2, 50, 16, 8.8"}}, "routes_in_rev-vdW-DF2": {"barrier for hopping, in the easiest direction": "The route runs along [001]. On the corrected potential the route has 1 move, of 3.0 Å, and advances by (3.0, 0.0) Å.", "barrier for hopping, in any other direction": "The route runs across [001]. On the corrected potential the route has 1 move, of 4.2 Å, and advances by (0.0, 4.2) Å."}, "sites_and_saddles_in_rev-vdW-DF2": {"lowest site": {"nearest_neighbours_A": "2 Ru at 2.71", "height_over_the_clean_slab's_outermost_atom_A": 2.23, "most_displaced_atom_of_the_slab": "Ru, by 0.06 Å", "adatom's_Bader_charge_e": 0.3, "adatom's_Hirshfeld_moment_muB": 0.0, "change_in_the_work_function_eV": -0.29, "atoms_around_the_adatom_A": "In 0.00 0.00 0.00; Ru 1.54 0.00 -2.23; Ru -1.54 0.00 -2.23; Al 0.00 2.11 -2.27; Al 0.00 -2.11 -2.27; Al 2.99 2.11 -2.22; Al -2.99 2.11 -2.22; Al 2.99 -2.11 -2.22; Al -2.99 -2.11 -2.22"}, "saddle of the hop in the easiest direction": {"energy_over_the_lowest_site_eV": 0.317, "nearest_neighbours_A": "1 Ru at 2.58", "height_over_the_clean_slab's_outermost_atom_A": 2.57, "most_displaced_atom_of_the_slab": "Ru, by 0.02 Å", "adatom's_Bader_charge_e": 0.38, "adatom's_Hirshfeld_moment_muB": 0.0, "change_in_the_work_function_eV": -0.52, "adatom's_rough_share_of_the_motion_along_the_path": 0.99, "atoms_around_the_adatom_A": "In 0.00 0.00 0.00; Ru 0.00 0.01 -2.58; Al -1.49 -2.10 -2.57; Al 1.50 -2.10 -2.57; Al -1.49 2.12 -2.57; Al 1.50 2.12 -2.57; Ru -2.98 0.01 -2.59; Ru 2.98 0.01 -2.59"}, "saddle of the hop in another direction": {"energy_over_the_lowest_site_eV": 0.618, "nearest_neighbours_A": "1 Al at 2.83, 1 Al at 2.84, 2 Ru at 2.98", "height_over_the_clean_slab's_outermost_atom_A": 2.23, "most_displaced_atom_of_the_slab": "Al, by 0.16 Å", "adatom's_Bader_charge_e": 0.22, "adatom's_Hirshfeld_moment_muB": 0.0, "change_in_the_work_function_eV": -0.2, "adatom's_rough_share_of_the_motion_along_the_path": 0.99, "atoms_around_the_adatom_A": "In 0.00 0.00 0.00; Al -1.59 0.00 -2.35; Al 1.61 0.00 -2.34; Ru 0.01 -2.03 -2.18; Ru 0.01 2.03 -2.18; Ru -3.00 -2.12 -2.27; Ru -3.00 2.13 -2.27; Ru 3.03 -2.12 -2.27; Ru 3.03 2.13 -2.27"}}, "clean_surface": {"work_function_eV": {"rev-vdW-DF2": 4.91, "r²SCAN+rVV10": 4.83, "RPBE": 4.59}, "top_layer's_d_band_centre_from_the_Fermi_level_eV": {"rev-vdW-DF2": {"Ru": -0.86}}, "largest_Hirshfeld_moment_of_an_atom_muB": {"rev-vdW-DF2": 0.0, "r²SCAN+rVV10": 0.32, "RPBE": 0.0}}, "free_atom": {"moment_muB": {"rev-vdW-DF2": 1.0, "r²SCAN+rVV10": 1.0, "RPBE": 1.0}}, "notes_on_the_results": {"doubts": ["For the saddle of the hop in the easiest direction and saddle of the hop in another direction, the program warned in r²SCAN+rVV10 that a lower magnetic order may exist.", "For the lowest site, the program warned in r²SCAN+rVV10 that it couldn't confirm the electronic state as the lowest.", "The clean slab is magnetic in r²SCAN+rVV10 (up to 0.32 μB on an atom), but not in rev-vdW-DF2 and RPBE. That magnetism may be an error of the functional, which its values then carry."]}, "run_times": ["r²SCAN+rVV10 relaxation of a clean slab (64 atoms): 1,254 s on 16 vCPUs (AMD EPYC).", "rev-vdW-DF2 relaxation of a clean slab, 2 runs (64 atoms): 90 to 283 s each on 16 vCPUs (AMD EPYC).", "search for sites and paths on the learned potential PET-MAD-S v1.6.0 (65 atoms): 50 s on 8 vCPUs (Intel Xeon).", "rev-vdW-DF2 single points that steer the search in the DFT code, 3 runs (65 atoms): 9 to 21 s each on one H100.", "search for sites and paths on the learned potential PET-OMat-S v1.0.0, corrected to the DFT points so far, 3 runs (65 atoms): 114 to 142 s each on 8 vCPUs (Intel Xeon).", "rev-vdW-DF2 points that settle a minimum, and its search for lower states, in the DFT code, 2 runs (65 atoms): 25 to 30 s each on one H100.", "rev-vdW-DF2 points that settle a saddle, and its search for lower states, in the DFT code, 2 runs (65 atoms): 31 to 32 s each on one H100.", "rev-vdW-DF2 single point of a clean slab, with the search for lower states, in the DFT code (64 atoms): 183 s on 16 vCPUs (AMD EPYC).", "rev-vdW-DF2 states of a free atom in the DFT code (1 atoms): 131 s on 8 vCPUs (AMD EPYC).", "rev-vdW-DF2 single points for the adatom's vibrations in the DFT code, 3 runs (65 atoms): 20 to 26 s each on one H100.", "r²SCAN+rVV10 single point of a clean slab, with the search for lower states, in the DFT code (64 atoms): 363 s on 16 vCPUs (AMD EPYC).", "r²SCAN+rVV10 states of a free atom in the DFT code (1 atoms): 169 s on 8 vCPUs (AMD EPYC).", "r²SCAN+rVV10 points that settle a minimum, and its search for lower states, in the DFT code (65 atoms): 66 s on one H100.", "r²SCAN+rVV10 points that settle a saddle, and its search for lower states, in the DFT code, 2 runs (65 atoms): 46 to 56 s each on one H100.", "RPBE relaxation of a clean slab, 2 runs (64 atoms): 79 to 199 s each on 16 vCPUs (AMD EPYC).", "RPBE single point of a clean slab, with the search for lower states, in the DFT code (64 atoms): 186 s on 16 vCPUs (AMD EPYC).", "RPBE states of a free atom in the DFT code (1 atoms): 86 s on 8 vCPUs (AMD EPYC).", "RPBE points that settle a minimum, and its search for lower states, in the DFT code (65 atoms): 28 s on one H100.", "RPBE points that settle a saddle, and its search for lower states, in the DFT code, 2 runs (65 atoms): 24 to 25 s each on one H100."]}